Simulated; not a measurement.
{"material": "Ag(001) on LiNbO₃(11−20) (lithium niobate structure)", "family": "metal films on oxides and halides", "design": {"metal": "Ag(001)", "substrate": "LiNbO3(11-20)"}, "interface": "Ag(001) on LiNbO₃(11−20) (lithium niobate structure)", "metal_structure": "fcc", "model": "A clean film on a clean face, at 0 K. It is strained to a common cell with at least six of its atoms to a layer, and never to a smaller one or a multiple of that, even where the two lattices match, so it usually meets the face at many different sites. The work of adhesion is the work to part them, or twice the metal's surface energy if that is less. The contact angle follows from it by the Young–Dupré equation.", "method": "r²SCAN+rVV10 with PAW at 450 eV, in the DFT code. The learned potential PET-MAD searched for the face's reconstruction and the film's placing, and DFT relaxed the lowest that it found, with the ceramic's lower half held and the film's outer layers rigid. There is no dipole correction. Each material's crystal and surface energy, and an insulator's band edges, were calculated once beforehand, and aren't among this design's timed runs.", "check_against_measurements": {"summary": "The work of adhesion was compared with published wetting, mostly read at second hand (Harding 1970, Ogino 1973, Li 1992, Gladkikh 2015, and others). Nearly all is of liquid drops, whose works were divided by 0.78, the median ratio of the liquids' measured tensions to the calculated surface energies. On 46 pairs, changes were 0.73 J/m² off, against 0.84 for predicting none, but changes of substrate alone were no better than predicting none, and Fe, Co and Ni on silica came out about 1 J/m² too low. So the least change is supported only for a change of metal. A single contact angle, fitted to all pairs, does better, at 0.60. Pairs that reacted in the laboratory were left out, though some are allowed here, such as Ti on MgO. The angle was not scored, and the height and the barrier are unchecked. Three pairs that were found later, on Y₂O₃ and BaTiO₃, were missed by 0.4 to 0.6 J/m², and leave those figures nearly as they are. Only 16 of the listed crystals were compared, so the rest are unchecked, as are films of Sb, Bi and compounds.", "properties": {"work of adhesion": {"bar": "missed, with an error in a change of 0.73 J/m² where at most 0.45 was allowed, and 73% of signs right where 80% were needed", "least_change_taken_as_resolved": "0.8 J/m²"}}, "failed": {"a work of adhesion's change between two substrates": "an error in a change of 0.68 J/m², against a bar of 0.45 and 0.60 for predicting no change"}}, "warnings": ["A barrier below about 1 eV may be no barrier at all, since r²SCAN's Fermi level stops near its own conduction edge, which lies up to 0.8 eV below HSE06's.", "There is no Hubbard U, and no spin unless the metal is a magnet, so electrons that pass to the oxide's cations are poorly described."], "work_of_adhesion_J_per_m2": 0.6, "work_to_part_J_per_m2": 0.6, "work_to_part_before_sides_relax_J_per_m2": 0.68, "work_to_part_by_PET_MAD_J_per_m2": 0.4, "given_back_as_sides_relax_J_per_m2": {"film": 0.01, "ceramic": 0.07}, "contact_angle_degrees": 122, "metal_surface_energy_J_per_m2": 1.29, "ceramic_surface_energy_mean_of_both_faces_J_per_m2": 1.41, "first_layer_above_highest_ceramic_atom_angstrom": 2.14, "first_layer_to_nearest_ceramic_atom": {"Ag–O": {"least_angstrom": 2.31, "mean_angstrom": 2.79, "film_atoms": 10, "film_atoms_near_the_least": 6, "near_means_within_angstrom": 0.35}, "Ag–Li": {"least_angstrom": 3.13, "mean_angstrom": 3.46, "film_atoms": 10, "film_atoms_near_the_least": 7, "near_means_within_angstrom": 0.35}, "Ag–Nb": {"least_angstrom": 3.27, "mean_angstrom": 3.65, "film_atoms": 10, "film_atoms_near_the_least": 4, "near_means_within_angstrom": 0.35}}, "in_the_top_angstrom_of_a_cell_of_the_bare_face": "3 O, 2 Li and 2 Nb", "area_angstrom2": 81.8, "film_principal_strains": [0.057, -0.0685], "angle_as_laid_between_film_shortest_in_plane_bond_and_face_shortest_repeat_degrees": 0.0, "k_mesh": [5, 2, 1], "electron_barrier_with_HSE06_edges_eV": 0.67, "ceramic_HSE06_gap_on_its_mesh_eV": 5.07, "barrier_range_over_the_middle_atoms_eV": 0.51, "barrier_definition": "The bulk's HSE06 conduction edge, lined up on the electrostatic potential at the slab's middle atoms, less the slab's r²SCAN+rVV10 Fermi level. The range is the span of those atoms' line-ups. That span is between single sites of a thin, relaxed slab, and isn't the mean's error. In 173 test designs the innermost atoms alone moved the mean by at most about 0.25 eV.", "bulk_HSE06_and_r2SCAN_edges_seconds_on_16_CPUs": 8, "crystals": ["LiNbO₃ is indexed in R3c, with a = 5.114 Å, c = 13.845 Å, as DFT relaxed it. It started from the Crystallography Open Database's entry 2101175, which PET-MAD relaxed first."], "structure_relaxed_by_PET_MAD": {"cell_angstrom": [[0.515, 5.455, 0.0], [-14.99, 0.0, 0.0], [0.0, 0.0, 29.029]], "elements": ["O", "O", "O", "O", "O", "O", "Li", "Li", "Li", "Li", "Nb", "Nb", "Nb", "Nb", "O", "O", "O", "O", "O", "O", "O", "O", "O", "O", "O", "O", "Li", "Li", "Li", "Li", "Nb", "Nb", "Nb", "Nb", "O", "O", "O", "O", "O", "O", "O", "O", "O", "O", "O", "O", "Li", "Li", "Li", "Li", "Nb", "Nb", "Nb", "Nb", "O", "O", "O", "O", "O", "O", "O", "O", "O", "O", "O", "O", "Li", "Li", "Li", "Li", "Nb", "Nb", "Nb", "Nb", "O", "O", "O", "O", "O", "O", "Ag", "Ag", "Ag", "Ag", "Ag", "Ag", "Ag", "Ag", "Ag", "Ag", "Ag", "Ag", "Ag", "Ag", "Ag", "Ag", "Ag", "Ag", "Ag", "Ag", "Ag", "Ag", "Ag", "Ag", "Ag", "Ag", "Ag", "Ag", "Ag", "Ag", "Ag", "Ag", "Ag", "Ag", "Ag", "Ag", "Ag", "Ag", "Ag", "Ag"], "positions_angstrom": [[-4.633, 1.416, 5.5], [-12.128, 1.416, 5.5], [-1.121, 5.094, 5.59], [-8.616, 5.094, 5.59], [-6.816, 3.083, 5.725], [-14.311, 3.083, 5.725], [-7.357, 0.466, 6.167], [-14.852, 0.466, 6.167], [-3.502, 0.106, 6.216], [-10.997, 0.106, 6.216], [-1.088, 3.549, 6.498], [-8.583, 3.549, 6.498], [-5.017, 2.871, 6.416], [-12.512, 2.871, 6.416], [-3.074, 3.46, 6.51], [-10.569, 3.46, 6.51], [-5.31, 4.953, 7.259], [-12.805, 4.953, 7.259], [-0.881, 1.581, 7.388], [-8.376, 1.581, 7.388], [-0.586, 4.25, 8.132], [-8.082, 4.25, 8.132], [-5.418, 2.232, 8.112], [-12.914, 2.232, 8.112], [-3.365, 0.577, 8.302], [-10.86, 0.577, 8.302], [-3.597, 2.664, 9.195], [-11.092, 2.664, 9.195], [-7.146, 2.773, 9.07], [-14.641, 2.773, 9.07], [-5.379, 0.254, 8.887], [-12.874, 0.254, 8.887], [-1.577, 0.672, 8.903], [-9.072, 0.672, 8.903], [-7.087, 0.601, 9.646], [-14.582, 0.601, 9.646], [-1.732, 2.273, 9.888], [-9.227, 2.273, 9.888], [-4.318, 4.294, 9.973], [-11.813, 4.294, 9.973], [-4.616, 1.577, 10.588], [-12.088, 1.557, 10.586], [-1.454, 5.019, 10.688], [-8.981, 5.022, 10.68], [-6.822, 3.306, 10.972], [-14.335, 3.331, 10.969], [-7.435, 0.072, 11.416], [-14.888, 0.092, 11.412], [-3.273, 5.452, 11.369], [-10.824, 5.437, 11.446], [-1.319, 3.368, 11.57], [-8.822, 3.394, 11.58], [-5.064, 3.036, 11.618], [-12.56, 3.023, 11.602], [-3.104, 3.336, 12.212], [-10.6, 3.344, 12.229], [-5.294, 4.983, 12.399], [-12.763, 5.002, 12.404], [-0.8, 1.574, 12.481], [-8.324, 1.53, 12.443], [-0.71, 4.177, 13.347], [-8.172, 4.241, 13.238], [-5.42, 2.345, 13.426], [-12.929, 2.283, 13.293], [-3.38, 0.588, 13.149], [-10.88, 0.635, 13.682], [-3.356, 3.052, 14.25], [-10.883, 2.869, 14.218], [-7.249, 2.935, 14.289], [-14.637, 2.693, 14.08], [-5.325, 0.362, 13.963], [-12.888, 0.26, 14.057], [-1.639, 0.608, 13.841], [-8.984, 0.688, 13.944], [-7.068, 0.44, 14.734], [-14.599, 0.722, 14.739], [-2.125, 1.779, 15.175], [-9.109, 2.162, 15.054], [-4.003, 4.651, 15.11], [-11.908, 4.295, 15.085], [-3.184, 1.895, 17.282], [-6.07, 2.459, 17.348], [-8.999, 3.019, 17.243], [-12.06, 3.554, 17.284], [-15.015, 4.106, 17.352], [-2.948, 4.626, 17.265], [-6.01, 5.201, 17.268], [-9.4, 0.289, 17.352], [-12.246, 0.838, 17.372], [-15.137, 1.368, 17.237], [-1.849, 0.287, 19.336], [-4.785, 0.822, 19.342], [-7.728, 1.376, 19.386], [-10.651, 1.95, 19.376], [-13.629, 2.477, 19.364], [-1.606, 3.006, 19.367], [-4.508, 3.562, 19.375], [-7.495, 4.099, 19.371], [-10.442, 4.647, 19.385], [-13.384, 5.203, 19.389], [-3.188, 1.928, 21.491], [-6.135, 2.474, 21.491], [-9.081, 3.019, 21.491], [-12.028, 3.565, 21.491], [-14.974, 4.11, 21.491], [-2.931, 4.656, 21.491], [-5.877, 5.201, 21.491], [-9.339, 0.292, 21.491], [-12.285, 0.837, 21.491], [-15.232, 1.383, 21.491], [-1.844, 0.292, 23.529], [-4.79, 0.837, 23.529], [-7.737, 1.383, 23.529], [-10.683, 1.928, 23.529], [-13.63, 2.474, 23.529], [-1.586, 3.019, 23.529], [-4.533, 3.565, 23.529], [-7.479, 4.11, 23.529], [-10.426, 4.656, 23.529], [-13.372, 5.201, 23.529]]}, "structure_relaxed_by_DFT": {"cell_angstrom": [[0.515, 5.455, 0.0], [-14.99, 0.0, 0.0], [0.0, 0.0, 29.029]], "elements": ["O", "O", "O", "O", "O", "O", "Li", "Li", "Li", "Li", "Nb", "Nb", "Nb", "Nb", "O", "O", "O", "O", "O", "O", "O", "O", "O", "O", "O", "O", "Li", "Li", "Li", "Li", "Nb", "Nb", "Nb", "Nb", "O", "O", "O", "O", "O", "O", "O", "O", "O", "O", "O", "O", "Li", "Li", "Li", "Li", "Nb", "Nb", "Nb", "Nb", "O", "O", "O", "O", "O", "O", "O", "O", "O", "O", "O", "O", "Li", "Li", "Li", "Li", "Nb", "Nb", "Nb", "Nb", "O", "O", "O", "O", "O", "O", "Ag", "Ag", "Ag", "Ag", "Ag", "Ag", "Ag", "Ag", "Ag", "Ag", "Ag", "Ag", "Ag", "Ag", "Ag", "Ag", "Ag", "Ag", "Ag", "Ag", "Ag", "Ag", "Ag", "Ag", "Ag", "Ag", "Ag", "Ag", "Ag", "Ag", "Ag", "Ag", "Ag", "Ag", "Ag", "Ag", "Ag", "Ag", "Ag", "Ag"], "positions_angstrom": [[-4.633, 1.416, 5.5], [-12.128, 1.416, 5.5], [-1.121, 5.094, 5.59], [-8.616, 5.094, 5.59], [-6.816, 3.083, 5.725], [-14.311, 3.083, 5.725], [-7.357, 0.466, 6.167], [-14.852, 0.466, 6.167], [-3.502, 0.106, 6.216], [-10.997, 0.106, 6.216], [-1.088, 3.549, 6.498], [-8.583, 3.549, 6.498], [-5.017, 2.871, 6.416], [-12.512, 2.871, 6.416], [-3.074, 3.46, 6.51], [-10.569, 3.46, 6.51], [-5.31, 4.953, 7.259], [-12.805, 4.953, 7.259], [-0.881, 1.581, 7.388], [-8.376, 1.581, 7.388], [-0.586, 4.25, 8.132], [-8.082, 4.25, 8.132], [-5.418, 2.232, 8.112], [-12.914, 2.232, 8.112], [-3.365, 0.577, 8.302], [-10.86, 0.577, 8.302], [-3.597, 2.664, 9.195], [-11.092, 2.664, 9.195], [-7.146, 2.773, 9.07], [-14.641, 2.773, 9.07], [-5.379, 0.254, 8.887], [-12.874, 0.254, 8.887], [-1.577, 0.672, 8.903], [-9.072, 0.672, 8.903], [-7.087, 0.601, 9.646], [-14.582, 0.601, 9.646], [-1.732, 2.273, 9.888], [-9.227, 2.273, 9.888], [-4.318, 4.294, 9.973], [-11.813, 4.294, 9.973], [-4.611, 1.563, 10.583], [-12.098, 1.558, 10.563], [-1.485, 5.019, 10.654], [-9.004, 5.01, 10.611], [-6.822, 3.342, 10.918], [-14.323, 3.343, 10.924], [-7.402, 0.059, 11.449], [-14.868, 0.088, 11.449], [-3.302, 5.48, 11.502], [-10.827, 5.424, 11.379], [-1.313, 3.403, 11.612], [-8.815, 3.402, 11.594], [-5.102, 3.014, 11.638], [-12.586, 3.016, 11.619], [-3.111, 3.323, 12.21], [-10.605, 3.329, 12.216], [-5.22, 4.993, 12.422], [-12.684, 5.008, 12.398], [-0.839, 1.531, 12.427], [-8.339, 1.528, 12.383], [-0.632, 4.22, 13.219], [-8.155, 4.317, 13.123], [-5.53, 2.29, 13.321], [-12.993, 2.267, 13.262], [-3.376, 0.637, 13.555], [-10.842, 0.714, 13.855], [-3.402, 2.819, 14.166], [-10.832, 2.829, 14.208], [-7.136, 3.262, 14.381], [-14.614, 2.88, 14.291], [-5.296, 0.234, 14.086], [-12.791, 0.224, 14.082], [-1.467, 0.716, 13.965], [-8.89, 0.791, 13.99], [-7.125, 0.29, 14.768], [-14.563, 0.611, 14.734], [-1.738, 2.169, 15.025], [-8.942, 2.365, 14.913], [-4.243, 4.282, 15.053], [-11.916, 4.182, 14.999], [-3.151, 1.827, 17.127], [-6.016, 2.339, 17.185], [-9.007, 2.923, 17.18], [-12.104, 3.499, 17.203], [-15.044, 4.07, 17.213], [-2.935, 4.579, 17.127], [-5.965, 5.092, 17.217], [-9.382, 0.194, 17.248], [-12.229, 0.785, 17.252], [-15.127, 1.323, 17.189], [-1.852, 0.223, 19.216], [-4.76, 0.752, 19.22], [-7.711, 1.295, 19.26], [-10.651, 1.868, 19.261], [-13.63, 2.417, 19.263], [-1.61, 2.945, 19.244], [-4.507, 3.488, 19.247], [-7.479, 4.012, 19.258], [-10.441, 4.57, 19.264], [-13.381, 5.14, 19.267], [-3.185, 1.858, 21.344], [-6.132, 2.404, 21.344], [-9.078, 2.949, 21.344], [-12.024, 3.494, 21.344], [-14.971, 4.04, 21.344], [-2.928, 4.585, 21.344], [-5.874, 5.131, 21.344], [-9.336, 0.222, 21.344], [-12.282, 0.767, 21.344], [-15.229, 1.313, 21.344], [-1.841, 0.222, 23.382], [-4.787, 0.767, 23.382], [-7.734, 1.312, 23.382], [-10.68, 1.858, 23.382], [-13.626, 2.403, 23.382], [-1.583, 2.949, 23.382], [-4.53, 3.494, 23.382], [-7.476, 4.04, 23.382], [-10.422, 4.585, 23.382], [-13.369, 5.131, 23.382]]}, "run_times": ["search of a film's placings with PET-MAD (120 atoms): 175 s on 16 vCPUs (AMD EPYC).", "r²SCAN+rVV10 relaxation of a slab, 5 runs (40 to 120 atoms): 44 to 977 s each on 16 vCPUs (AMD EPYC, Intel Xeon).", "r²SCAN+rVV10 levels of a slab (120 atoms): 74 s on 16 vCPUs (AMD EPYC)."]}